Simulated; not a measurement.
{"series": "Ions by the loss of X from B(PH3)X3, in the gas", "what_changes": "the ligand X", "about": "These values are gathered from the members' own records, and the series may have further members that aren't given here. A pair of members is compared in the methods that have both. The methods disagree on it if two put it in opposite orders, each by more than any stated margin, and it's otherwise too close to tell if one is within that margin. Signs are counted likewise. A percentage is null where the mean size is within the margin. Agreement between methods doesn't show that they're right.", "quantities": [{"quantity": "the threshold at 0 K of dissociative attachment, with the electron on what is lost, in eV"}, {"quantity": "the threshold at 0 K of dissociative ionisation, in eV", "methods_and_checks": ["A threshold is the least energy that an electron has to bring for the parts at rest, with no barrier or resonance calculated, and a negative one means that the step gives out energy. Single points in PySCF, in a triple-zeta basis with diffuse functions (quadruple zeta for CCSD(T)), on ωB97X-D3(BJ) structures, with a shared spin–orbit shift and, unless the value is vertical, zero-point energy. A member may never have been made. Each ion has the lowest form that any start reached. Other isomers weren't searched for, and may lie lower. The check that follows covers only the members that are marked as within it. On 16 measured thresholds of dissociative ionisation (of halomethanes, three hydrides and three carbonyls), ωB97M-V is off by a mean of 0.25 eV (2.1%), which passes the limit of 3% that was set beforehand, as do its trends."], "members": [{"member": "e⁻ + BH3(PH3) → BH2(PH3)⁺ + H + 2 e⁻ (X = H)", "ωB97M-V": 10.57, "PBE0-D3(BJ)": 10.59, "r²SCAN-D4": 10.66, "B2GP-PLYP-D3(BJ)": 10.41, "CCSD(T)": 10.54}, {"member": "e⁻ + BMe3(PH3) → BMe2(PH3)⁺ + CH3 + 2 e⁻ (X = Me)", "ωB97M-V": 9.06, "PBE0-D3(BJ)": 9.02, "r²SCAN-D4": 8.86, "B2GP-PLYP-D3(BJ)": 8.94, "CCSD(T)": 9.11}, {"member": "e⁻ + BCl3(PH3) → BCl2(PH3)⁺ + Cl + 2 e⁻ (X = Cl)", "ωB97M-V": 10.58, "PBE0-D3(BJ)": 10.59, "r²SCAN-D4": 10.57, "B2GP-PLYP-D3(BJ)": 10.48, "CCSD(T)": 10.56}], "agreement": {"margin": 0.05, "all methods": {"on_each_member's_sign": {"agree": 3, "disagree": 0}, "on_each_pair's_order": {"agree": 2, "disagree": 1}}, "PBE0-D3(BJ) against ωB97M-V": {"on_each_member's_sign": {"agree": 3, "disagree": 0}, "on_each_pair's_order": {"agree": 2, "disagree": 0, "too_close_to_tell": 1}, "mean_difference": -0.00333, "mean_absolute_difference_as_percent_of_the_mean_size": 0.2, "mean_absolute_difference_in_changes_between_members_as_percent_of_their_mean_size": 3.9}, "r²SCAN-D4 against ωB97M-V": {"on_each_member's_sign": {"agree": 3, "disagree": 0}, "on_each_pair's_order": {"agree": 2, "disagree": 0, "too_close_to_tell": 1}, "mean_difference": -0.04, "mean_absolute_difference_as_percent_of_the_mean_size": 1.0, "mean_absolute_difference_in_changes_between_members_as_percent_of_their_mean_size": 19.1}, "B2GP-PLYP-D3(BJ) against ωB97M-V": {"on_each_member's_sign": {"agree": 3, "disagree": 0}, "on_each_pair's_order": {"agree": 2, "disagree": 0, "too_close_to_tell": 1}, "mean_difference": -0.127, "mean_absolute_difference_as_percent_of_the_mean_size": 1.3, "mean_absolute_difference_in_changes_between_members_as_percent_of_their_mean_size": 3.9}, "CCSD(T) against ωB97M-V": {"on_each_member's_sign": {"agree": 3, "disagree": 0}, "on_each_pair's_order": {"agree": 2, "disagree": 0, "too_close_to_tell": 1}, "mean_difference": 0.0, "mean_absolute_difference_as_percent_of_the_mean_size": 0.3, "mean_absolute_difference_in_changes_between_members_as_percent_of_their_mean_size": 5.3}}}, {"quantity": "the threshold at 0 K of dissociative attachment, with the electron on what remains, in eV"}]}